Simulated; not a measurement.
{"material": "amorphous Al₃₅Ti₃₅La₃₀ oxide", "family": "amorphous high-κ oxides", "design": {"base": "La", "second": "Al", "second_percent": 35, "third": "Ti", "third_percent": 35, "fourth": null, "fourth_percent": 0, "nitrogen": 0}, "nominal_atomic_percent": {"Al": 13.08, "La": 11.21, "O": 62.62, "Ti": 13.08}, "method": "One cell of this glass, which learned potentials quenched from the melt and DFT then relaxed. One cell's values scatter about the glass's. Springs kept the hot anions from pairing. So fast a quench leaves more disorder than a real glass has, and the composition may really crystallise or unmix. VASP then calculated the cells in r²SCAN+rVV10 at one k-point, without spin. A cell counts as relaxed if no force is over 0.15 eV/Å. A learned potential proposes how the ions follow a strain or a field, and directions in which it slides are pinned. That can leave one cell's modulus a fifth too high. The moduli are Voigt's averages, an upper bound. Neighbours are counted within 1.32 times the cation's usual distance to its three nearest anions, and their means are over the cations. The mean bond length averages each kind of bond's median. The formation energy is from the elements' crystals and molecules, whose runs had their own cutoff and k-meshes, with no correction. The electrons' responses are plain r²SCAN's. The spectrum is of independent electrons on a finer mesh, with the empty bands raised by HSE06's shift. Tauc's line is fitted where α is 30,000 to 200,000 per cm, and no gap is given where it ends well below the cells' lowest transitions. The index is at 633 nm, from ε∞ in a finite field, with that spectrum's dispersion.", "check_against_measurements": {"summary": "Against measurements on dense films and bulk glasses of oxides and oxynitrides, this method's mean error, and its root-mean-square error in a change, were: density 1% low and 5% (45 cases); Young's modulus 18% low and 21% (29 cases); index 1% high and 3% (34 cases); dielectric constant κ 3% low and 37% (76 cases); Tauc gap 13% low and 23% (31 cases, and 1 with no value). Over amorphous materials of all sorts, they were 1% high and 2% for 50 bond lengths, and 1% high and 13% for 53 coordination numbers. No formation energy or thermal conductivity was compared.", "properties": {"density": {"bar": "met", "least_change_taken_as_resolved": "12%"}, "Young's modulus": {"bar": "missed, with an error in a change of 21% (23% among films), against a bar of 11% and 64% for predicting no change", "least_change_taken_as_resolved": "26%"}, "refractive index": {"bar": "missed, with an error in a change of 4.1% among films, against a bar of 3.5% and 19% for predicting no change", "least_change_taken_as_resolved": "7%"}, "dielectric constant κ": {"bar": "missed, with an error in a change of 37% (45% among films), against a bar of 15% and 90% for predicting no change", "least_change_taken_as_resolved": "57%"}, "Tauc gap": {"bar": "missed, with an error in a change of 23%, against a bar of 9% and 39% for predicting no change", "least_change_taken_as_resolved": "26%"}, "mean bond length": {"bar": "missed, with an error in a change of 2.7% among films, against a bar of 2% and 22% for predicting no change", "least_change_taken_as_resolved": "4%"}, "mean coordination number": {"bar": "missed, with an error in a change of 13% (15% among films), against a bar of 10% and 69% for predicting no change", "least_change_taken_as_resolved": "17%"}}}, "known_limit": "In the comparison with measurements, five of nine films with much La or Zr had a calculated κ of 1.6 to 1.8 times the measured one, though two of LaLuO₃ had a third too little. So a rise in κ that comes from adding either may not be real.", "atoms_in_the_cell": {"Al": 13, "La": 11, "O": 62, "Ti": 13}, "density_g_per_cm3": 4.572, "youngs_modulus_gpa": 107.69, "mean_coordination": 5.649, "mean_bond_length_angstrom": 2.111, "formation_energy_ev_per_atom": -3.453, "static_dielectric_constant": 19.274, "refractive_index": 2.022, "tauc_gap_ev": 4.439, "bulk_modulus_gpa": 101.673, "shear_modulus_gpa": 40.685, "electronic_dielectric_constant": 3.946, "hse06_gap_between_levels_at_gamma_ev": 4.188, "failures": [], "structure_from_the_learned_potential": {"cubic_cell_side_angstrom": 10.835, "positions_angstrom": {"Al": [[0.614, 0.18, 9.233], [0.746, 6.095, 6.061], [7.301, 1.866, 3.165], [7.497, 3.28, 5.553], [5.689, 0.729, 5.855], [3.579, 4.172, 10.003], [4.776, 2.95, 3.925], [4.366, 6.044, 1.434], [2.695, 1.569, 4.491], [4.73, 0.304, 2.252], [3.057, 4.837, 5.78], [9.514, 6.124, 3.703], [9.857, 8.467, 5.488]], "La": [[4.016, 0.484, 9.289], [5.369, 8.022, 7.088], [6.69, 8.998, 3.582], [8.743, 5.408, 8.147], [2.891, 8.395, 4.264], [6.564, 3.897, 0.556], [8.135, 0.027, 0.423], [10.572, 2.739, 5.328], [1.139, 0.909, 1.635], [1.793, 4.809, 2.591], [3.038, 8.731, 0.598]], "O": [[7.806, 6.396, 4.003], [10.482, 9.571, 8.678], [1.261, 4.418, 6.405], [1.243, 9.201, 2.264], [2.852, 2.627, 9.534], [8.205, 2.244, 1.52], [6.578, 8.977, 1.022], [10.137, 6.689, 5.258], [9.273, 8.672, 0.733], [6.576, 6.018, 7.665], [2.567, 5.074, 8.892], [6.04, 4.181, 4.998], [4.731, 7.041, 0.082], [6.539, 0.355, 2.59], [8.624, 4.95, 1.434], [10.03, 6.412, 9.984], [4.971, 9.01, 9.294], [1.853, 10.423, 7.902], [3.057, 8.286, 6.855], [3.144, 6.843, 2.357], [1.473, 5.757, 0.448], [4.237, 0.084, 0.615], [10.267, 0.97, 10.433], [5.74, 0.871, 7.62], [5.211, 4.263, 9.322], [10.113, 6.966, 2.288], [1.292, 2.384, 3.556], [4.376, 9.515, 2.871], [1.827, 10.668, 10.474], [1.908, 7.836, 9.504], [5.7, 9.85, 5.537], [3.604, 3.571, 7.075], [8.533, 8.657, 6.613], [4.408, 1.716, 5.186], [7.437, 6.521, 10.559], [7.641, 8.967, 9.276], [3.682, 1.602, 2.891], [5.296, 7.298, 4.57], [10.827, 3.168, 0.944], [10.305, 0.46, 5.923], [0.26, 4.236, 8.973], [5.981, 2.948, 2.67], [1.851, 1.821, 6.185], [6.752, 3.288, 7.278], [3.899, 4.43, 0.87], [7.045, 1.578, 5.063], [9.88, 10.801, 2.115], [8.558, 3.264, 9.479], [3.494, 4.116, 4.198], [5.838, 5.678, 2.281], [9.27, 8.921, 3.915], [8.387, 0.646, 8.342], [2.143, 10.7, 4.584], [8.918, 4.101, 6.253], [10.414, 4.607, 3.479], [6.349, 1.662, 10.122], [0.671, 8.887, 5.969], [0.544, 1.884, 8.462], [0.531, 6.795, 7.641], [2.058, 6.2, 4.913], [4.293, 5.859, 6.577], [8.553, 2.966, 3.854]], "Ti": [[1.131, 6.049, 9.616], [7.057, 1.856, 8.496], [1.137, 0.009, 6.16], [8.779, 9.68, 8.102], [10.262, 9.004, 2.318], [9.427, 3.552, 2.147], [6.132, 5.8, 4.051], [6.233, 8.08, 10.399], [1.561, 8.454, 7.797], [1.908, 3.273, 7.971], [9.072, 6.803, 0.569], [5.334, 4.604, 7.499], [10.292, 2.788, 9.873]]}}, "structure_relaxed_by_dft": {"cubic_cell_side_angstrom": 10.826, "positions_angstrom": {"Al": [[0.594, 0.175, 9.213], [0.723, 6.082, 6.047], [7.308, 1.858, 3.16], [7.514, 3.279, 5.544], [5.683, 0.736, 5.863], [3.613, 4.172, 9.97], [4.775, 2.937, 3.917], [4.371, 6.023, 1.439], [2.692, 1.579, 4.486], [4.727, 0.294, 2.252], [3.051, 4.84, 5.765], [9.49, 6.109, 3.702], [9.824, 8.459, 5.479]], "La": [[4.01, 0.459, 9.297], [5.367, 8.004, 7.082], [6.705, 8.996, 3.599], [8.725, 5.404, 8.149], [2.909, 8.396, 4.257], [6.586, 3.898, 0.568], [8.131, 0.022, 0.414], [10.58, 2.749, 5.32], [1.174, 0.896, 1.636], [1.785, 4.828, 2.579], [2.998, 8.681, 0.585]], "O": [[7.784, 6.385, 3.985], [10.443, 9.572, 8.651], [1.274, 4.419, 6.409], [1.243, 9.194, 2.262], [2.861, 2.631, 9.506], [8.219, 2.232, 1.531], [6.59, 8.936, 1.034], [10.112, 6.694, 5.248], [9.295, 8.668, 0.714], [6.574, 6.024, 7.644], [2.579, 5.084, 8.889], [6.032, 4.166, 5.016], [4.726, 7.01, 0.079], [6.539, 0.353, 2.571], [8.638, 4.944, 1.451], [10.024, 6.385, 9.984], [4.969, 9.004, 9.3], [1.832, 10.423, 7.883], [3.042, 8.281, 6.842], [3.162, 6.83, 2.372], [1.494, 5.825, 0.456], [4.173, 0.062, 0.638], [10.256, 0.968, 10.417], [5.722, 0.895, 7.627], [5.242, 4.232, 9.283], [10.092, 6.962, 2.293], [1.287, 2.384, 3.543], [4.391, 9.506, 2.886], [1.809, 10.642, 10.448], [1.882, 7.839, 9.475], [5.709, 9.847, 5.56], [3.623, 3.599, 7.071], [8.49, 8.662, 6.588], [4.397, 1.708, 5.188], [7.437, 6.487, 10.561], [7.631, 8.921, 9.255], [3.684, 1.601, 2.889], [5.298, 7.325, 4.551], [0.021, 3.169, 0.943], [10.28, 0.489, 5.903], [0.282, 4.223, 8.968], [5.99, 2.941, 2.676], [1.849, 1.832, 6.178], [6.791, 3.291, 7.272], [3.902, 4.418, 0.854], [7.034, 1.578, 5.056], [9.883, 10.804, 2.118], [8.551, 3.277, 9.503], [3.486, 4.099, 4.19], [5.83, 5.648, 2.297], [9.252, 8.925, 3.907], [8.348, 0.641, 8.395], [2.134, 10.702, 4.578], [8.932, 4.12, 6.236], [10.407, 4.604, 3.488], [6.34, 1.649, 10.158], [0.64, 8.893, 5.965], [0.532, 1.885, 8.455], [0.507, 6.781, 7.628], [2.039, 6.191, 4.899], [4.319, 5.862, 6.509], [8.548, 2.971, 3.861]], "Ti": [[1.131, 6.055, 9.605], [7.031, 1.873, 8.525], [1.122, 0.023, 6.139], [8.738, 9.674, 8.085], [10.252, 9.008, 2.311], [9.445, 3.535, 2.153], [6.105, 5.797, 4.068], [6.225, 8.046, 10.4], [1.536, 8.45, 7.761], [1.891, 3.269, 7.979], [9.069, 6.796, 0.58], [5.338, 4.581, 7.445], [10.286, 2.79, 9.887]]}}, "run_times": ["melt and quench on the learned potential PET-MAD-S 1.6 (with VASP's single points, to correct its pressure), 6 runs (99 atoms): 6,549 to 7,319 s each on 4 vCPUs (AMD EPYC).", "r²SCAN+rVV10 relaxation in VASP, 6 runs (99 atoms): 606 to 2,196 s each on 16 vCPUs (AMD EPYC, Intel Xeon).", "r²SCAN response to a field in VASP, 4 runs (99 atoms): 2,703 to 3,509 s each on 16 vCPUs (AMD EPYC, Intel Xeon).", "r²SCAN+rVV10 force constants in VASP, 4 runs (99 atoms): 586 to 1,634 s each on 16 vCPUs (AMD EPYC, Intel Xeon).", "r²SCAN+rVV10 elastic constants in VASP, 6 runs (99 atoms): 1,277 to 1,969 s each on 16 vCPUs (AMD EPYC, Intel Xeon).", "HSE06 levels in VASP, 4 runs (99 atoms): 256 to 488 s each on 16 vCPUs (AMD EPYC, Intel Xeon).", "r²SCAN optical spectrum in VASP, 4 runs (99 atoms): 947 to 1,177 s each on 16 vCPUs (AMD EPYC, Intel Xeon).", "r²SCAN response to a field in VASP (again, by damped steps, as the Born charges had missed their sum rule) (99 atoms): 2,221 s on 16 vCPUs (Intel Xeon)."]}